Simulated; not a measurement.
{"formula": "CaPtO3", "space_group": "P6_322", "property": "spin–orbit splittings at the band edges", "method": {"name": "r²SCAN with spin–orbit coupling", "program": "dft", "known_error": "In our tests on 11 semiconductors with no atom heavier than tellurium, r²SCAN's split-off energies were typically 5% under the measured ones (in Carrier and Wei, arXiv:cond-mat/0403409), while its gaps are usually too narrow, and its spin splittings have had only one test against measurement (Sakano et al., arXiv:1205.3005)."}, "notes": ["The bands, and so the gap, were made self-consistent with spin–orbit coupling, with no atom moved.", "Coordinates of k are in the reciprocal axes of the conventional cell.", "The remaining notes are on the crystal's structure and ground state.", "In our tests on compounds of Rh, Ir, Pd, Pt or Au with oxygen or a halogen, the gap in r²SCAN was typically 30 to 50% narrower than HSE06's, which may itself be too wide.", "With spin–orbit coupling a gap in r²SCAN is usually too narrow, so it needn't be nearer the real one than the gap without."], "structure": {"cell": {"a": 5.369, "c": 5.508}, "sites": [["Ca", "2c", "1/3", "2/3", 0.25], ["Pt", "2b", 0, 0, 0.25], ["O", "6g", 0.722, 0, 0]], "relaxed_in": "r²SCAN", "starting_structure": "a calculated one from the Alexandria database"}, "values": {"r²SCAN_gap_without_the_coupling_eV": 2.4, "r²SCAN_gap_with_the_coupling_eV": 2.18, "valence_top_at": "near k = (0, 0, 0.04)", "conduction_bottom_at": "near k = (0.5, 0, 0.46)", "valence_spin_splitting_meV": 34, "valence_spin_splitting_coefficient_α_eV_Å": 0.36, "conduction_spin_splitting_meV": 31, "conduction_spin_splitting_coefficient_α_eV_Å": 0.47}, "ground_state": {"method": "r²SCAN", "program": "dft", "energy_above_hull_meV_per_atom": 82, "magnetic_order": "none"}, "notes_on_the_results": {"notes": ["Without the coupling, neither edge is a threefold level that lies clear of the other bands, so no split-off energy is given.", "Spins at the valence edge: the band's two branches lie 34 meV apart. The edge lies 0.048 Å⁻¹ from Γ, where time reversal makes them meet, and 9.8 meV higher than the band there. Near Γ they part by 2αk, with a linear coefficient α of 0.36 eV Å along [0 0 1] and next to nothing across it. The spins keep mostly to one axis, along [0 0 1]. Their component along it makes up 100% of their squared length, with each direction of k weighted by its splitting squared. Rashba's pattern makes up 0% of the spins' squared length, with the same weights.", "Spins at the conduction edge: the band's two branches lie 31 meV apart. The edge lies 0.048 Å⁻¹ from L, where time reversal makes them meet, and 12 meV lower than the band there. Near L they part by 2αk, with a linear coefficient α of 0.47 eV Å along [0 0 1] and next to nothing across it. The spins keep mostly to one axis, along [0 0 1]. Their component along it makes up 100% of their squared length, with each direction of k weighted by its splitting squared. Rashba's pattern makes up 0% of the spins' squared length, with the same weights.", "The remaining notes are on the crystal's structure and ground state.", "The crystal lies 82 meV per atom above another structure of this formula, a measured one (COD 9010961) in space group Cmcm."]}, "run_times": {"this_property": ["r²SCAN+SOC single point with band energies (10 atoms, 100 k-points, with a search for the band edges over many further k-points): 13 s on 16 vCPUs (AMD EPYC)."]}}